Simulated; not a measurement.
{"material": "amorphous Ta₀.₇Zr₀.₃O₂.₃₅ on Si", "family": "amorphous insulators on silicon, germanium and other cubic channels", "design": {"channel": "Si", "host": "Ta", "guest": "Zr", "share": 0.3, "nitrogen": 0}, "what": "one periodic stack of amorphous Ta₀.₇Zr₀.₃O₂.₃₅ and Si(001), with two interfaces", "formula": "Ta24Zr10O96Si88", "method": "A stack is periodic, with two abrupt interfaces on Si(001), and has no native oxide, interlayer, hydrogen or fixed charge. The insulator has just enough extra anions to take the electrons of the faces' cut bonds. The insulator was melted and quenched between the faces by the learned potential PET-MAD, with every mass set to 25 u, under restraints that keep the channel whole, its back bonds free of anions, the anions apart and the film unpolarised. Then r²SCAN relaxed it for up to about eight steps at one k-point, with the channel's inner planes held, and lined up the two sides by the potentials at their atoms. The insulator's edges are medians over 6 cells of the glass alone, which PET-MAD quenched and r²SCAN relaxed. They are from PBE0 with 1/ε∞ of exact exchange, in one snapshot of PET-MAD's zero-point and 300 K vibrations. The channel's edges are HSE06's at r²SCAN's lattice, with the valence edge raised as spin–orbit coupling raises r²SCAN's. The code is our DFT code, but for the channel's lattice and spin–orbit shift and the glass's ε∞, which are VASP's.", "check_against_measurements": {"summary": "This method failed its check, against internal photoemission from one group on 12 channels and photoemission from seven groups on silicon. Between channels, a change in the insulator's conduction edge over the channel's valence edge was 0.68 eV off (root mean square), where 0.5 was allowed and predicting no change gives 0.70. A change of insulator was 0.69 eV off for electrons, against 0.64, and 0.87 for holes, against 0.92. Without silica, both were about twice as far off as predicting no change. Against internal photoemission, the conduction edges of insulators other than silica lay 0.5 eV too low on silicon, on average, and 0.5 eV too high on germanium. Barriers for holes were 0.7 eV too high on average, and Al₂O₃'s and HfO₂'s on silicon 0.9 to 2.3 eV too high. Nine of the alloy channels weren't compared, SiGe among them. The channel's gap, which the barrier for electrons subtracts, is unchecked, as are the density, the permittivity and the bonds.", "properties": {}}, "caveats": ["The potential feels no long-range field, and it sets where the ions near the interface end up, and so the interface's dipole. Melting eight pairs again in r²SCAN moved their mean barriers by up to 0.7 eV, and the standard errors leave that out.", "A stack has a gap if r²SCAN gives it over 0.3 eV at its one k-point. The others are averaged in, and the mean is unsound if they are the majority.", "By our own rule, a cell is partly crystallised if its cations' strongest Bragg peak is over half a perfect crystal's. Glassy ones have 0.15 to 0.4 of it, and some lie between.", "The hybrid's gaps of these glasses can miss those of real films by about 2 eV either way. Silica's is 9.9 eV against a measured 8.9 (Afanas'ev and Stesmans, 2000)."], "against_photoemission": "This very pair wasn't compared. In the check's Ta₂O₅ on Si, the barrier for holes is 0.53 eV above one group's measured value. This design may miss by another amount.", "this_stack": {"electron_barrier_ev": 0.6, "hole_barrier_ev": 3.83, "r2scan_gap_at_one_k_point_ev": 0.611}, "mean_of_all_stacks": {"electron_barrier_ev": 0.615, "hole_barrier_ev": 3.812, "percent_with_a_gap": 100.0}, "partly_crystallised": false, "strongest_bragg_peak_of_the_cations": 0.253, "mean_atom_of_the_channel_faces": {"bonds_to_insulator_anions": 2.062, "bonds_to_insulator_cations": 0.0, "bonds_along_the_face": 0.0, "share_with_under_four_bonds": 0.0}, "largest_force_left_ev_angstrom": 0.037, "quench_ps": 13.8, "structure_from_learned_potential": {"lattice_angstrom": [[10.88, 0.0, 0.0], [0.0, 10.88, 0.0], [0.0, 0.0, 31.62]], "sites_fractional": [["Si", 0.0281, 0.0127, 0.4292], ["Si", 0.2273, 0.2293, 0.4326], ["Si", 0.0267, 0.5263, 0.4352], ["Si", 0.2316, 0.737, 0.4341], ["Si", 0.5299, 0.0418, 0.4398], ["Si", 0.7465, 0.2346, 0.4246], ["Si", 0.5204, 0.5214, 0.4308], ["Si", 0.7296, 0.7251, 0.4263], ["Si", 0.1253, 0.3774, 0.3902], ["Si", 0.3795, 0.128, 0.3915], ["Si", 0.1327, 0.8732, 0.3863], ["Si", 0.3722, 0.6264, 0.39], ["Si", 0.6262, 0.3769, 0.3871], ["Si", 0.8801, 0.1144, 0.3853], ["Si", 0.622, 0.8843, 0.392], ["Si", 0.88, 0.6207, 0.3875], ["Si", 0.0007, 0.2527, 0.3452], ["Si", 0.2575, 0.0019, 0.3453], ["Si", 0.0008, 0.7511, 0.3445], ["Si", 0.2506, 0.4994, 0.3456], ["Si", 0.499, 0.251, 0.3453], ["Si", 0.7479, 0.9958, 0.3443], ["Si", 0.498, 0.7551, 0.3469], ["Si", 0.7529, 0.4994, 0.344], ["Si", 0.125, 0.125, 0.3011], ["Si", 0.375, 0.375, 0.3011], ["Si", 0.125, 0.625, 0.3011], ["Si", 0.375, 0.875, 0.3011], ["Si", 0.625, 0.125, 0.3011], ["Si", 0.875, 0.375, 0.3011], ["Si", 0.625, 0.625, 0.3011], ["Si", 0.875, 0.875, 0.3011], ["Si", 0.0, 0.0, 0.2581], ["Si", 0.25, 0.25, 0.2581], ["Si", 0.0, 0.5, 0.2581], ["Si", 0.25, 0.75, 0.2581], ["Si", 0.5, 0.0, 0.2581], ["Si", 0.75, 0.25, 0.2581], ["Si", 0.5, 0.5, 0.2581], ["Si", 0.75, 0.75, 0.2581], ["Si", 0.125, 0.375, 0.215], ["Si", 0.375, 0.125, 0.215], ["Si", 0.125, 0.875, 0.215], ["Si", 0.375, 0.625, 0.215], ["Si", 0.625, 0.375, 0.215], ["Si", 0.875, 0.125, 0.215], ["Si", 0.625, 0.875, 0.215], ["Si", 0.875, 0.625, 0.215], ["Si", 0.0, 0.25, 0.172], ["Si", 0.25, 0.0, 0.172], ["Si", 0.0, 0.75, 0.172], ["Si", 0.25, 0.5, 0.172], ["Si", 0.5, 0.25, 0.172], ["Si", 0.75, 0.0, 0.172], ["Si", 0.5, 0.75, 0.172], ["Si", 0.75, 0.5, 0.172], ["Si", 0.125, 0.125, 0.129], ["Si", 0.375, 0.375, 0.129], ["Si", 0.125, 0.625, 0.129], ["Si", 0.375, 0.875, 0.129], ["Si", 0.625, 0.125, 0.129], ["Si", 0.875, 0.375, 0.129], ["Si", 0.625, 0.625, 0.129], ["Si", 0.875, 0.875, 0.129], ["Si", 0.003, 0.9987, 0.0857], ["Si", 0.246, 0.2501, 0.0872], ["Si", 0.9986, 0.5004, 0.087], ["Si", 0.2478, 0.7504, 0.0858], ["Si", 0.4999, 0.0044, 0.0853], ["Si", 0.7453, 0.2494, 0.0845], ["Si", 0.5002, 0.5024, 0.0865], ["Si", 0.7456, 0.7508, 0.085], ["Si", 0.1172, 0.3697, 0.045], ["Si", 0.3687, 0.1285, 0.0433], ["Si", 0.1184, 0.8652, 0.0405], ["Si", 0.3839, 0.635, 0.0443], ["Si", 0.6096, 0.3728, 0.0411], ["Si", 0.8867, 0.1324, 0.0446], ["Si", 0.6222, 0.8802, 0.0411], ["Si", 0.8683, 0.6166, 0.0439], ["Si", 0.9762, 0.2902, 0.9892], ["Si", 0.2652, 0.9803, 0.0032], ["Si", 0.9661, 0.7557, 0.9984], ["Si", 0.2562, 0.4988, 0.0099], ["Si", 0.4507, 0.2819, 0.9976], ["Si", 0.7811, 0.9848, 0.0052], ["Si", 0.4778, 0.7801, 0.9958], ["Si", 0.7564, 0.4767, 0.0015], ["O", 0.9481, 0.5931, 0.6628], ["O", 0.9499, 0.815, 0.7381], ["O", 0.1758, 0.4306, 0.8196], ["Zr", 0.2881, 0.4189, 0.615], ["O", 0.2273, 0.7972, 0.5787], ["Ta", 0.0239, 0.2023, 0.6897], ["Ta", 0.8107, 0.3869, 0.8607], ["O", 0.2722, 0.2765, 0.4781], ["O", 0.8911, 0.4554, 0.5726], ["O", 0.5667, 0.768, 0.6302], ["O", 0.9821, 0.472, 0.4801], ["Ta", 0.1158, 0.0909, 0.9129], ["O", 0.3644, 0.0404, 0.7258], ["Ta", 0.5027, 0.318, 0.8088], ["O", 0.027, 0.2692, 0.531], ["O", 0.6711, 0.3338, 0.8318], ["O", 0.6098, 0.0597, 0.5791], ["Zr", 0.3082, 0.8913, 0.5322], ["Ta", 0.6934, 0.4948, 0.7214], ["O", 0.103, 0.4717, 0.7324], ["O", 0.1924, 0.9705, 0.8794], ["O", 0.3598, 0.0579, 0.8031], ["O", 0.627, 0.0399, 0.7239], ["O", 0.8655, 0.8658, 0.9904], ["O", 0.5674, 0.5831, 0.5578], ["Zr", 0.8759, 0.8633, 0.5128], ["O", 0.36, 0.6281, 0.6263], ["O", 0.3347, 0.5704, 0.7608], ["O", 0.1867, 0.5863, 0.9752], ["O", 0.3451, 0.3947, 0.9841], ["O", 0.4955, 0.0258, 0.4897], ["O", 0.9193, 0.3283, 0.8154], ["Ta", 0.4793, 0.4338, 0.5359], ["O", 0.0038, 0.0751, 0.6502], ["Ta", 0.2666, 0.4247, 0.7346], ["Ta", 0.9414, 0.9385, 0.6185], ["O", 0.9832, 0.1768, 0.9535], ["O", 0.0827, 0.6589, 0.7873], ["O", 0.3175, 0.4229, 0.6801], ["O", 0.8788, 0.2205, 0.7176], ["O", 0.6513, 0.3483, 0.7501], ["O", 0.9125, 0.6925, 0.5429], ["Ta", 0.6185, 0.8809, 0.5889], ["Zr", 0.9269, 0.8034, 0.8897], ["O", 0.3041, 0.7074, 0.8355], ["Ta", 0.4989, 0.9991, 0.7635], ["O", 0.4964, 0.4878, 0.9079], ["O", 0.7938, 0.7625, 0.4695], ["O", 0.5631, 0.7098, 0.8464], ["Ta", 0.6246, 0.8822, 0.8553], ["O", 0.0336, 0.8014, 0.6297], ["Ta", 0.8841, 0.4646, 0.6345], ["O", 0.6215, 0.6282, 0.4391], ["O", 0.8366, 0.2922, 0.4597], ["O", 0.2032, 0.0502, 0.9624], ["O", 0.5301, 0.7308, 0.9513], ["O", 0.1674, 0.6936, 0.6863], ["O", 0.8403, 0.5624, 0.7381], ["O", 0.2294, 0.5, 0.8984], ["O", 0.6372, 0.9193, 0.7994], ["Zr", 0.2046, 0.2334, 0.5367], ["O", 0.7463, 0.9957, 0.511], ["O", 0.9813, 0.156, 0.8722], ["O", 0.1809, 0.2415, 0.7189], ["Ta", 0.47, 0.6507, 0.7929], ["O", 0.7442, 0.7872, 0.8933], ["O", 0.0682, 0.0525, 0.7331], ["O", 0.782, 0.274, 0.9056], ["O", 0.5251, 0.2722, 0.5308], ["O", 0.4232, 0.2727, 0.8572], ["Ta", 0.8846, 0.3567, 0.5136], ["O", 0.5684, 0.1508, 0.7901], ["O", 0.4675, 0.9307, 0.8692], ["Zr", 0.732, 0.1617, 0.7531], ["Ta", 0.8327, 0.1082, 0.9114], ["O", 0.0598, 0.6622, 0.876], ["O", 0.8407, 0.3549, 0.9912], ["O", 0.7467, 0.4856, 0.5113], ["O", 0.7742, 0.9162, 0.6251], ["O", 0.7656, 0.5446, 0.873], ["O", 0.4777, 0.4256, 0.6045], ["Zr", 0.3737, 0.3609, 0.9103], ["Zr", 0.3065, 0.9042, 0.835], ["O", 0.1397, 0.5392, 0.6097], ["O", 0.7143, 0.5479, 0.9593], ["O", 0.7335, 0.5724, 0.6133], ["O", 0.7318, 0.023, 0.8739], ["O", 0.3694, 0.8824, 0.9867], ["O", 0.4777, 0.4785, 0.4781], ["Ta", 0.1853, 0.6951, 0.6262], ["O", 0.5735, 0.5475, 0.6789], ["O", 0.9479, 0.8605, 0.8309], ["O", 0.7483, 0.0555, 0.9603], ["O", 0.9613, 0.9634, 0.5629], ["O", 0.6407, 0.1497, 0.4503], ["O", 0.2272, 0.259, 0.6001], ["O", 0.4797, 0.4892, 0.8177], ["O", 0.9852, 0.6968, 0.949], ["Ta", 0.0731, 0.298, 0.843], ["O", 0.0436, 0.4033, 0.9607], ["O", 0.7084, 0.7815, 0.5528], ["O", 0.3665, 0.3048, 0.7674], ["O", 0.1646, 0.9419, 0.7895], ["O", 0.9924, 0.4266, 0.8825], ["O", 0.9638, 0.9674, 0.9161], ["O", 0.7663, 0.2363, 0.5357], ["Ta", 0.226, 0.1015, 0.7589], ["O", 0.7669, 0.4084, 0.6733], ["Zr", 0.6212, 0.6182, 0.9105], ["Ta", 0.1661, 0.6013, 0.8317], ["Ta", 0.7706, 0.6029, 0.5531], ["O", 0.2838, 0.8032, 0.4764], ["O", 0.4291, 0.8332, 0.78], ["Ta", 0.6385, 0.1221, 0.5248], ["O", 0.4678, 0.242, 0.9486], ["O", 0.1897, 0.2419, 0.8944], ["O", 0.3113, 0.4223, 0.5464], ["O", 0.9887, 0.9419, 0.4717], ["O", 0.8563, 0.0514, 0.7798], ["O", 0.1491, 0.1912, 0.8047], ["O", 0.4676, 0.8716, 0.5609], ["O", 0.5978, 0.6187, 0.7572], ["Ta", 0.0838, 0.5388, 0.9277], ["Ta", 0.5361, 0.5929, 0.6234], ["O", 0.2405, 0.0561, 0.5364], ["Zr", 0.0184, 0.6377, 0.7219], ["Ta", 0.9828, 0.9338, 0.7766], ["O", 0.9991, 0.3348, 0.6521], ["O", 0.1268, 0.6346, 0.4466], ["O", 0.1235, 0.1226, 0.4424]]}, "structure_after_r2scan": {"lattice_angstrom": [[10.88, 0.0, 0.0], [0.0, 10.88, 0.0], [0.0, 0.0, 31.62]], "sites_fractional": [["Si", 0.0231, 0.0175, 0.4284], ["Si", 0.2262, 0.2311, 0.4312], ["Si", 0.0263, 0.5266, 0.4335], ["Si", 0.2289, 0.7385, 0.4326], ["Si", 0.532, 0.0439, 0.4365], ["Si", 0.7493, 0.2353, 0.4227], ["Si", 0.5223, 0.5264, 0.4294], ["Si", 0.7299, 0.7294, 0.424], ["Si", 0.1248, 0.3788, 0.3895], ["Si", 0.3795, 0.1308, 0.3909], ["Si", 0.1289, 0.8757, 0.3867], ["Si", 0.3719, 0.6287, 0.3897], ["Si", 0.6256, 0.3781, 0.3874], ["Si", 0.88, 0.1165, 0.3834], ["Si", 0.6211, 0.8854, 0.3904], ["Si", 0.8795, 0.6218, 0.3871], ["Si", 0.0018, 0.2538, 0.3441], ["Si", 0.2566, 0.0017, 0.3451], ["Si", 0.0009, 0.7514, 0.3441], ["Si", 0.2512, 0.5004, 0.3451], ["Si", 0.5, 0.2522, 0.3446], ["Si", 0.748, 0.9966, 0.3432], ["Si", 0.4978, 0.7547, 0.3459], ["Si", 0.7531, 0.4995, 0.3437], ["Si", 0.125, 0.125, 0.3011], ["Si", 0.375, 0.375, 0.3011], ["Si", 0.125, 0.625, 0.3011], ["Si", 0.375, 0.875, 0.3011], ["Si", 0.625, 0.125, 0.3011], ["Si", 0.875, 0.375, 0.3011], ["Si", 0.625, 0.625, 0.3011], ["Si", 0.875, 0.875, 0.3011], ["Si", 0.0, 0.0, 0.2581], ["Si", 0.25, 0.25, 0.2581], ["Si", 0.0, 0.5, 0.2581], ["Si", 0.25, 0.75, 0.2581], ["Si", 0.5, 0.0, 0.2581], ["Si", 0.75, 0.25, 0.2581], ["Si", 0.5, 0.5, 0.2581], ["Si", 0.75, 0.75, 0.2581], ["Si", 0.125, 0.375, 0.215], ["Si", 0.375, 0.125, 0.215], ["Si", 0.125, 0.875, 0.215], ["Si", 0.375, 0.625, 0.215], ["Si", 0.625, 0.375, 0.215], ["Si", 0.875, 0.125, 0.215], ["Si", 0.625, 0.875, 0.215], ["Si", 0.875, 0.625, 0.215], ["Si", 0.0, 0.25, 0.172], ["Si", 0.25, 0.0, 0.172], ["Si", 0.0, 0.75, 0.172], ["Si", 0.25, 0.5, 0.172], ["Si", 0.5, 0.25, 0.172], ["Si", 0.75, 0.0, 0.172], ["Si", 0.5, 0.75, 0.172], ["Si", 0.75, 0.5, 0.172], ["Si", 0.125, 0.125, 0.129], ["Si", 0.375, 0.375, 0.129], ["Si", 0.125, 0.625, 0.129], ["Si", 0.375, 0.875, 0.129], ["Si", 0.625, 0.125, 0.129], ["Si", 0.875, 0.375, 0.129], ["Si", 0.625, 0.625, 0.129], ["Si", 0.875, 0.875, 0.129], ["Si", 0.0032, 0.9985, 0.0855], ["Si", 0.2464, 0.2494, 0.0863], ["Si", 0.9994, 0.4996, 0.0864], ["Si", 0.2495, 0.7493, 0.0854], ["Si", 0.5012, 0.0029, 0.0853], ["Si", 0.747, 0.2481, 0.0843], ["Si", 0.5013, 0.5015, 0.0862], ["Si", 0.7464, 0.7499, 0.0847], ["Si", 0.1188, 0.3706, 0.0434], ["Si", 0.371, 0.1265, 0.0427], ["Si", 0.1207, 0.8659, 0.0401], ["Si", 0.3871, 0.6349, 0.0434], ["Si", 0.6117, 0.3721, 0.0404], ["Si", 0.8894, 0.1332, 0.0433], ["Si", 0.6234, 0.8794, 0.0403], ["Si", 0.8683, 0.6154, 0.0427], ["Si", 0.9781, 0.2847, 0.9911], ["Si", 0.2701, 0.9768, 0.0026], ["Si", 0.9667, 0.7577, 0.9988], ["Si", 0.2616, 0.4966, 0.0097], ["Si", 0.4547, 0.2789, 0.9972], ["Si", 0.783, 0.9841, 0.0057], ["Si", 0.4813, 0.7786, 0.9949], ["Si", 0.759, 0.4734, 0.9998], ["O", 0.9524, 0.5906, 0.6621], ["O", 0.9532, 0.8123, 0.7384], ["O", 0.1849, 0.4274, 0.8162], ["Zr", 0.293, 0.4266, 0.6144], ["O", 0.2351, 0.8074, 0.5802], ["Ta", 0.0263, 0.2032, 0.6906], ["Ta", 0.8204, 0.3773, 0.8571], ["O", 0.2715, 0.2803, 0.4768], ["O", 0.8945, 0.4481, 0.5714], ["O", 0.576, 0.7773, 0.6209], ["O", 0.9842, 0.4699, 0.4789], ["Ta", 0.1232, 0.0905, 0.9123], ["O", 0.3735, 0.0392, 0.7241], ["Ta", 0.5138, 0.3191, 0.8066], ["O", 0.0296, 0.265, 0.5293], ["O", 0.6995, 0.2998, 0.8206], ["O", 0.5813, 0.071, 0.577], ["Zr", 0.3104, 0.894, 0.5305], ["Ta", 0.6947, 0.4993, 0.7187], ["O", 0.1084, 0.47, 0.7305], ["O", 0.1981, 0.9716, 0.8773], ["O", 0.3655, 0.051, 0.8014], ["O", 0.6461, 0.0469, 0.7271], ["O", 0.8673, 0.8672, 0.9878], ["O", 0.5729, 0.5856, 0.5558], ["Zr", 0.8749, 0.8601, 0.5133], ["O", 0.3649, 0.6366, 0.6268], ["O", 0.3456, 0.5664, 0.7595], ["O", 0.1956, 0.5818, 0.9726], ["O", 0.3474, 0.3905, 0.9834], ["O", 0.4949, 0.0327, 0.4868], ["O", 0.9333, 0.3194, 0.8102], ["Ta", 0.4797, 0.4418, 0.5346], ["O", 0.005, 0.0803, 0.6496], ["Ta", 0.272, 0.4221, 0.7344], ["Ta", 0.9462, 0.9442, 0.6162], ["O", 0.9878, 0.1762, 0.9519], ["O", 0.085, 0.6492, 0.7879], ["O", 0.3231, 0.4235, 0.68], ["O", 0.8824, 0.2222, 0.7193], ["O", 0.644, 0.3563, 0.7468], ["O", 0.9216, 0.6868, 0.5383], ["Ta", 0.6274, 0.8943, 0.5782], ["Zr", 0.9323, 0.8042, 0.8902], ["O", 0.3065, 0.7037, 0.8334], ["Ta", 0.5112, 0.9994, 0.761], ["O", 0.4889, 0.4918, 0.9067], ["O", 0.7942, 0.7774, 0.4663], ["O", 0.5652, 0.7102, 0.8448], ["Ta", 0.6311, 0.8797, 0.8558], ["O", 0.0333, 0.804, 0.6288], ["Ta", 0.8874, 0.463, 0.6336], ["O", 0.624, 0.6321, 0.439], ["O", 0.8432, 0.2927, 0.4568], ["O", 0.2093, 0.0492, 0.9614], ["O", 0.5363, 0.7294, 0.9501], ["O", 0.1685, 0.6985, 0.6866], ["O", 0.8438, 0.5602, 0.7365], ["O", 0.2254, 0.4978, 0.8946], ["O", 0.6435, 0.9179, 0.8003], ["Zr", 0.2086, 0.238, 0.5356], ["O", 0.7255, 0.9783, 0.5253], ["O", 0.9893, 0.1579, 0.8708], ["O", 0.1871, 0.2388, 0.719], ["Ta", 0.4778, 0.6528, 0.791], ["O", 0.7515, 0.7742, 0.8908], ["O", 0.0728, 0.0494, 0.732], ["O", 0.7829, 0.2705, 0.9024], ["O", 0.5243, 0.2783, 0.5292], ["O", 0.4389, 0.2784, 0.8565], ["Ta", 0.8881, 0.3529, 0.5115], ["O", 0.5654, 0.1479, 0.789], ["O", 0.4739, 0.9303, 0.869], ["Zr", 0.7446, 0.1756, 0.7615], ["Ta", 0.8398, 0.1081, 0.9128], ["O", 0.0607, 0.6621, 0.876], ["O", 0.8423, 0.3517, 0.9896], ["O", 0.7483, 0.4797, 0.5101], ["O", 0.7775, 0.9275, 0.6173], ["O", 0.7485, 0.5241, 0.8659], ["O", 0.4801, 0.4347, 0.6027], ["Zr", 0.3756, 0.3563, 0.9101], ["Zr", 0.3151, 0.9017, 0.8345], ["O", 0.1452, 0.5478, 0.6085], ["O", 0.7213, 0.5397, 0.9555], ["O", 0.7409, 0.5737, 0.6114], ["O", 0.7446, 0.0137, 0.8752], ["O", 0.3718, 0.8792, 0.9838], ["O", 0.477, 0.4838, 0.4768], ["Ta", 0.1888, 0.7026, 0.6266], ["O", 0.5827, 0.5633, 0.676], ["O", 0.958, 0.8579, 0.8309], ["O", 0.7521, 0.0586, 0.9605], ["O", 0.9758, 0.9621, 0.5608], ["O", 0.6496, 0.1443, 0.4497], ["O", 0.2317, 0.2679, 0.5992], ["O", 0.5046, 0.489, 0.8153], ["O", 0.9899, 0.6986, 0.9492], ["Ta", 0.082, 0.2939, 0.8402], ["O", 0.0392, 0.4024, 0.9573], ["O", 0.7173, 0.7691, 0.5495], ["O", 0.3782, 0.3077, 0.767], ["O", 0.1722, 0.9352, 0.7874], ["O", 0.9924, 0.4265, 0.8766], ["O", 0.9726, 0.9693, 0.9151], ["O", 0.7659, 0.2282, 0.5304], ["Ta", 0.2327, 0.0933, 0.7572], ["O", 0.7678, 0.4081, 0.6714], ["Zr", 0.6219, 0.613, 0.9095], ["Ta", 0.1697, 0.5958, 0.8332], ["Ta", 0.7781, 0.599, 0.5513], ["O", 0.2778, 0.806, 0.4757], ["O", 0.4384, 0.8305, 0.7777], ["Ta", 0.626, 0.1282, 0.523], ["O", 0.4729, 0.2409, 0.9476], ["O", 0.198, 0.2412, 0.8928], ["O", 0.3118, 0.4314, 0.5453], ["O", 0.9742, 0.9557, 0.4716], ["O", 0.8665, 0.0509, 0.7815], ["O", 0.1621, 0.1864, 0.8031], ["O", 0.4789, 0.8621, 0.5502], ["O", 0.6039, 0.6279, 0.7544], ["Ta", 0.0863, 0.5392, 0.9284], ["Ta", 0.5411, 0.6062, 0.6205], ["O", 0.2518, 0.0627, 0.5354], ["Zr", 0.0217, 0.6353, 0.7222], ["Ta", 0.9897, 0.9302, 0.7769], ["O", 0.0024, 0.335, 0.6526], ["O", 0.125, 0.6355, 0.4455], ["O", 0.1225, 0.1246, 0.4413]]}, "definitions": "The barrier for holes is the channel's valence edge less the insulator's, and that for electrons is the insulator's conduction edge less the channel's. By our own rule, the glass's valence edge passes over one filled level for every 20 anions, which in oxides usually puts it 0.2 to 0.7 eV under the highest, and with nitrogen can put it further. Its conduction edge passes over up to as many empty levels that are spread over fewer than ten atoms.", "run_times": ["r²SCAN and HSE06 on the channel's crystal in our DFT code (8 atoms): 26 s on 16 vCPUs (Intel Xeon).", "melt, quench and vibrations of the glass with PET-MAD, 6 runs (97 atoms): 1,960 to 2,048 s each on 4 vCPUs (AMD EPYC).", "r²SCAN relaxation of the glass in our DFT code, 6 runs (97 atoms): 258 to 1,275 s each on 16 vCPUs (AMD EPYC, Intel Xeon).", "levels of the glass in our DFT code, once with HSE06 and twice with dielectric-dependent PBE0, 6 runs (97 atoms): 197 to 772 s each on 16 vCPUs (AMD EPYC, Intel Xeon).", "melt and quench of the insulator on the channel with PET-MAD, 10 runs (218 atoms): 701 to 1,344 s each on 16 vCPUs (AMD EPYC, Intel Xeon).", "r²SCAN relaxation of the stack in our DFT code, 10 runs (218 atoms): 162 to 527 s each on 16 vCPUs (AMD EPYC, Intel Xeon)."]}